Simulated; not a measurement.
{"formula": "LiSbF4", "space_group": "P2_13", "property": "surface energy and band edges", "of": {"face": "(1 0 0)", "termination": "F, with F at 0.38 Å, Sb at 0.55 Å and Li at 0.66 Å beneath it as cut"}, "method": {"name": "r²SCAN on a slab, with HSE06 for the band edges that are marked so", "program": "dft", "known_error": "In our tests on ten faces, ionisation energies were on average 0.4 eV off in HSE06 and 0.8 in r²SCAN, and up to 1.1 and 1.7 too low (MgO), and seven faces' affinities 0.3 and 0.4 eV off on average, and up to 0.9 and 1.2; the surface energy is untested."}, "notes": ["The band edges are the crystal's own, and leave out the face's states in the gap.", "The cut breaks 4.3 Li–F (1.84 Å) bonds per nm², besides 4.3 Sb–F (2.54 Å) contacts, for the two new faces together.", "The slab is bare and stoichiometric. A learned potential (PET-OMat) chose its cut and starting positions, from which r²SCAN relaxed it, with its middle held. A reconstruction may have been missed.", "The values leave out spin–orbit coupling.", "The remaining notes are on the crystal's structure and ground state.", "The gap of a halide in r²SCAN is typically 25 to 35% too narrow, by our tests."], "caution": "The crystal's structure or ground state is in some doubt; see the notes after the results.", "structure": {"cell": {"a": 6.845}, "sites": [["Li", "4a", 0.0837, 0.0837, 0.0837], ["Sb", "4a", 0.3999, 0.3999, 0.3999], ["F", "4a", 0.928, 0.928, 0.928], ["F", "12b", 0.039, 0.6252, 0.1806]], "relaxed_in": "r²SCAN", "starting_structure": "a calculated one from the Materials Project", "slab": {"atoms": 72, "thickness_A": 20.5, "surface_cell": {"a": 6.85, "b": 6.85, "gamma": 90.0}}}, "values": {"surface_energy_J_per_m2": 0.23, "ionisation_energy_eV": 7.51, "electron_affinity_eV": 1.71, "ionisation_energy_hse06_eV": 8.12, "electron_affinity_hse06_eV": 1.44, "gap_at_face_eV": 5.56, "filled_surface_states_above_valence_top_eV": 0.1, "empty_surface_states_below_conduction_bottom_eV": 0.13, "tensile_surface_stress_averaged_over_directions_N_per_m": 0.2, "outer_atoms_move_out_from_slab_middle_A": {"F": 0.16}}, "ground_state": {"method": "r²SCAN", "program": "dft", "energy_above_hull_meV_per_atom": 0, "magnetic_order": "none"}, "notes_on_the_results": {"notes": ["The remaining notes are on the crystal's structure and ground state.", "Learned potentials relaxed some other structures of this formula and put them higher, and DFT didn't calculate them, so one may still be lower."]}, "run_times": {"this_property": ["The learned potential PET-OMat, first guess at the structure, which DFT may not use (24 atoms): 10 s on 4 vCPUs (AMD EPYC).", "The learned potential PET-OMat, screening and relaxations of candidate slabs, 4 runs: from 2.4 min (at most 128 atoms, 1 face) to 9.1 min (at most 128 atoms, 8 faces) on 16 vCPUs, summing to 21 min.", "r²SCAN relaxation in a fixed cell, 10 runs (cell with vacuum): from 38 s (72 atoms, 6 k-points, 10 steps) to 3.5 min (144 atoms, 6 k-points, 9 steps) on 16 vCPUs, summing to 14 min.", "r²SCAN single point, 14 runs (cell with vacuum): from 15 s (72 atoms, 9 k-points) to 97 s (144 atoms, 6 k-points) on 16 vCPUs, summing to 9.3 min.", "r²SCAN single point, 4 runs: from 24 s (24 atoms, 36 k-points) to 34 s (48 atoms, 4 k-points, cell with vacuum) on 4 vCPUs (Intel Xeon), summing to 2.0 min.", "r²SCAN single point with band energies, 5 runs (cell with vacuum): from 55 s (72 atoms, 9 k-points, bands at 16 k-points) to 3.5 min (144 atoms, 6 k-points, bands at 14 k-points) on 16 vCPUs, summing to 10 min.", "r²SCAN single point with band energies (24 atoms, 3×3×3 k-mesh, bands at 1 k-point): 11 s on 4 vCPUs (Intel Xeon).", "HSE06 single point with band energies (24 atoms, 3×3×3 k-mesh, bands at 3 k-points): 43 s on 16 vCPUs (AMD EPYC).", "HSE06 single point, 5 runs (cell with vacuum): from 49 s (48 atoms, 4 k-points) to 1.9 min (96 atoms, 2 k-points) on 16 vCPUs (Intel Xeon), summing to 7.6 min.", "Together these used 17 vCPU-hours.", "These runs were for 5 cuts of its faces together."]}}